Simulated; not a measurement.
{"formula": "SnS", "space_group": "P4/m", "property": "relaxed structure and formation energy", "method": {"name": "r²SCAN+rVV10", "program": "dft", "known_error": "On crystals of molecules or chains in our tests, it missed measured formation enthalpies by 0.07 eV per atom and volumes by 3% on average. Its competing phases and elements may have used any of our builds. Put on one zero, their energies agreed within 0.13 meV per atom in nine of ten, but about one magnetic run in fifty ended in another state."}, "notes": ["The values with spin–orbit coupling rest on a further run, with no atom moved. All the others leave it out.", "The hull is built from a list of measured and predicted phases of these elements, in the same method. Most of those were relaxed by a learned potential and then loosely by DFT, which in a few left the potential's cell as it was.", "A label such as Sn1 counts that element's sites, in the structure's order.", "The formation energy is relative to grey Sn and orthorhombic S₈."], "caution": "Some of these results are doubtful; see the notes after them.", "values": {"formation_energy_eV_per_atom": -0.398, "energy_above_hull_meV_per_atom": 124, "cohesive_energy_eV_per_atom": 3.67, "band_gap_eV": 0.83, "gap_is_direct": false, "least_direct_gap_eV": 0.99, "density_g_per_cm3": 4.27, "volume_Å3_per_atom": 29.32, "magnetic_order": "none", "formation_energy_with_spin_orbit_eV_per_atom": -0.389, "band_gap_with_spin_orbit_eV": 0.82, "least_direct_gap_with_spin_orbit_eV": 0.99, "dimensions_of_bonding": 1, "is_polar": false, "nearest_neighbours_Å": {"Sn–S": 2.56}, "neighbours": {"Sn1": "3 S (2 at 2.60 and 1 at 2.68 Å) [SnS₃ trigonal pyramid]", "Sn2": "3 S (2 at 2.56 and 1 at 2.64 Å) [SnS₃ trigonal pyramid]", "S1": "3 Sn (2 at 2.56 and 1 at 2.68 Å)", "S2": "3 Sn (2 at 2.60 and 1 at 2.64 Å)"}, "shortest_distances_of_other_pairs_Å": {"Sn–Sn": 3.38}, "lowest_mixture_of_other_formulas": [{"formula": "Sn2S3", "space_group": "Pnma", "share_of_atoms": 0.833, "formation_energy_eV_per_atom": -0.523, "structure_is_from": "the Materials Project"}, {"formula": "Sn", "share_of_atoms": 0.167}], "energy_above_that_mixture_meV_per_atom": 37}, "measured": ["Measured on SnS (alpha-SnS, orthorhombic Pnma): band gap 1.05 eV.", "Measured on SnS (orthorhombic, Pnma): band gap 1.08 eV.", "Measured on SnS (α, herzenbergite): band gap 1.1 eV (bulk).", "Measured on SnS (Pnma): cohesive energy 682 kJ/mol (heats of formation).", "Measured on SnS (Pnma): cohesive energy 682 kJ/mol, or 3.53 eV per atom (heats of formation).", "Measured on SnS (orthorhombic, Pnma): density 5.22 g/cm³ (298 K).", "Measured on SnS (GeS type, Pnma): density 5.19 g/cm³ (X-ray density, X-ray diffraction).", "Measured on SnS (Pnma): formation enthalpy -100 kJ/mol (298 K).", "Measured on SnS (Pnma): formation enthalpy -100 kJ/mol, or -0.518 eV/atom (298 K).", "Measured on SnS (α, orthorhombic): smallest direct gap 1.3 eV.", "Measured on SnS (orthorhombic, Pnma): smallest direct gap 1.3 eV (approximate).", "Measured on SnS (alpha-SnS, orthorhombic Pnma): smallest direct gap 1.39 eV (single crystal, 27 K, spectroscopic ellipsometry).", "Measured on SnS (Pnma): volume 24.19 Å³/atom (diffraction).", "Measured on SnS (Pnma): volume 24.54 Å³/atom (diffraction)."], "structure": {"cell": {"a": 11.169, "c": 3.761}, "sites": [["Sn", "4j", 0.0726, 0.288, 0], ["Sn", "4k", 0.306, 0.59, 0.5], ["S", "4j", 0.176, 0.5045, 0], ["S", "4k", 0.1937, 0.7977, 0.5]], "relaxed_in": "r²SCAN+rVV10", "before_relaxation": {"source": "a calculated one from the Alexandria database", "space_group": "P4/m", "cell": {"a": 11.288, "c": 3.845}, "sites": [["Sn", "4j", 0.074, 0.2889, 0], ["Sn", "4k", 0.3059, 0.5924, 0.5], ["S", "4j", 0.1779, 0.5051, 0], ["S", "4k", 0.1922, 0.7986, 0.5]]}}, "notes_on_the_results": {"notes": ["DFT reaches this structure both by itself and after a learned potential has taken the relaxation's first steps. No distortion of lower symmetry was looked for, except any that an order of spins or orbitals brings, so the crystal may be unstable against one.", "Through its 3 S, each Sn shares corners with 6 Sn (Sn–S–Sn 93 to 126°).", "The strongest bonds, judged by their lengths, form chains, and the shortest contact between those is Sn–S at 3.62 Å.", "The crystal lies 124 meV per atom above another structure of this formula, a measured one (COD 8104281) in space group Pnma. That structure has a formation energy of −0.522 eV per atom and 24.6 Å³ per atom, and is listed with 8 atoms in its primitive cell. On its own mesh of k-points, that structure's gap is 1.1 eV in r²SCAN+rVV10.", "No moments survive from a start with parallel spins.", "The band gap is indirect, from Γ to Z. The least direct gap lies at a point near k = (0, 0, 0.46). Here k is in the reciprocal axes of the conventional cell.", "At its size, the gap in r²SCAN+rVV10 is typically 20 to 40% too narrow, by our tests, and can be under half the real one."]}, "run_times": {"relaxation_and_ground_state": ["The learned potential PET-MAD, first guess at the structure, which DFT may not use (16 atoms): 16 s on 4 vCPUs (AMD EPYC).", "r²SCAN+rVV10 single point, 3 runs (16 atoms): from 7 s (32 k-points) to 30 s (16 k-points, spin-polarised) on 4 vCPUs, summing to 63 s.", "r²SCAN+rVV10 relaxation, 4 runs (16 atoms): from 7 s (80 k-points, 2 steps) to 18 s (40 k-points, 9 steps) on 16 vCPUs, summing to 45 s.", "r²SCAN+rVV10 single point with band energies, 2 runs (16 atoms, 72 k-points): 6 s (bands at 13 k-points) and 9 s (bands at 60 k-points) on 16 vCPUs (AMD EPYC).", "r²SCAN+rVV10+SOC single point with band energies (16 atoms, 32 k-points, bands at 14 k-points): 13 s on 16 vCPUs (AMD EPYC).", "Together these used 25 vCPU-minutes."]}}